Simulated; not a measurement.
{"formula": "GdNi2B2C", "space_group": "I4/mmm", "property": "orbital make-up of the electronic states", "method": {"name": "r²SCAN, with Löwdin's projections of the states", "program": "our DFT code", "known_error": "In our tests on 61 crystals, our DFT code and VASP agreed within 0.05 eV on a centre and 1 point on a share nine times in ten, but another choice of orbitals often changes a share by 10 to 60% of itself, and typically moves a centre by 0.1 eV, or by 0.3 for an early metal's d and 0.7 for a metal's p."}, "notes": ["Our DFT code projects the states on free atoms' orbitals, made orthogonal by Löwdin's method, and our own script averages over energy, so counts and shares are approximate.", "A shell's centre is the mean energy of the middle 80% of its filled states, over all its element's atoms, and its marks are the means around their 10% and 90% points. Its count includes its share of the bonds, so a formally empty shell has one too.", "r²SCAN puts Gd's filled 4f states about 3 eV too high, and its empty ones too low.", "Energies are from the Fermi level, and states are counted down to −12 eV, or −17 for Gd 5d, B 2p and C 2p. A shell may have gaps between its marks, so its centre is a mean and needn't be a level. Weight in a distant band can pull a mark far out, and the centre too.", "Densities of states are of both spins, and are converged to about 5%, except beside narrow peaks and in dips. Those at the Fermi level are averaged over about 0.1 eV, so beside a steep edge they take in its tail.", "The rest of the states lies in shells that aren't named, such as most elements' outer s, or in no orbital, as between the atoms. Most metals' empty p shells aren't projected on, so their neighbours' counts and shares take in part of that weight.", "The d shell of Gd is wide enough to take in part of the neighbours' states, so its weight in the filled states and at the Fermi level can be too high.", "These states are calculated without spin–orbit coupling, which would split Gd 4f.", "The remaining notes are on the crystal's structure and ground state.", "r²SCAN can choose the wrong magnetic order in a metal."], "caution": "The crystal's structure or ground state is in some doubt; see the notes after the results.", "structure": {"cell": {"a": 3.566, "c": 10.261}, "sites": [["Gd", "2a", 0, 0, 0], ["Ni", "4d", 0, 0.5, 0.25], ["B", "4e", 0, 0, 0.3544], ["C", "2b", 0, 0, 0.5]], "relaxed_in": "r²SCAN", "starting_structure": "a calculated one from the Materials Project"}, "values": {"filled_shells": {"Gd 5d": {"electrons_per_atom": 2.0, "centre_eV": -3.98, "lower_mark_eV": null, "upper_mark_eV": -0.7}, "Gd 4f": {"electrons_per_atom": 7.1, "centre_eV": -4.93, "lower_mark_eV": -5.1, "upper_mark_eV": -4.7}, "Ni 3d": {"electrons_per_atom": 8.8, "centre_eV": -2.57, "lower_mark_eV": -4.6, "upper_mark_eV": -1.4}, "B 2p": {"electrons_per_atom": 2.6, "centre_eV": -4.86, "lower_mark_eV": -8.8, "upper_mark_eV": -2.0}, "C 2p": {"electrons_per_atom": 3.3, "centre_eV": -4.96, "lower_mark_eV": -9.8, "upper_mark_eV": -1.5}}, "states_at_the_fermi_level_per_eV_per_atom": 0.41, "mean_states_per_eV_per_atom_in_ranges_from_the_fermi_level": {"−1.5 to 0 eV": 0.34, "−0.3 to 0 eV": 0.32, "0 to 0.3 eV": 0.5, "0 to 1.5 eV": 0.38}, "shares_at_the_fermi_level_percent": {"Ni 3d": 46, "Gd 5d": 19, "B 2p": 17, "C 2p": 4, "Gd 4f": 2, "the rest": 13}, "states_at_the_fermi_level_per_eV_per_atom_of_its_element": {"Gd 5d": 0.46, "Gd 4f": 0.042, "Ni 3d": 0.57, "B 2p": 0.21, "C 2p": 0.091}}, "ground_state": {"method": "r²SCAN", "program": "our DFT code", "energy_above_hull_meV_per_atom": 0, "magnetic_order": "ferromagnetic", "kind_of_order_is_decided_in_this_method": false}, "notes_on_the_results": {"notes": ["Part of Gd 5d lies far down, among the s bands, which pull its lower mark down to −11.3 eV, so that isn't given as a value.", "Within 1.5 eV of the Fermi level the density of states, per eV and atom and averaged over about 0.1 eV, is highest (1.14) at the lower end of that range. Within 1.5 eV of the Fermi level it is lowest (0.21) at −0.75 eV.", "The remaining notes are on the crystal's structure and ground state.", "The magnetic order is undecided, since the lowest states are too close to rank with confidence."]}, "run_times": {"this_property": ["Our DFT code, r²SCAN single point with density of states (6 atoms, 11×11×11 k-mesh, 19×19×19 k-mesh for the density of states, spin-polarised): 27 s on 16 vCPUs (AMD EPYC)."]}}